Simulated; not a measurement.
{"formula": "K6NbAs3O", "space_group": "P2_13", "property": "band gap under pressure", "method": {"name": "r²SCAN+rVV10, from cells of slightly less and more volume with the shape and atoms relaxed, at 0 K", "program": "dft", "known_error": "In our tests of r²SCAN on nine mostly stiff crystals without moments, the gap's dE/d ln V was on average 1.0 eV from the measured one and its dE/dP 7 meV per GPa, though a soft crystal's error per GPa can be many times that."}, "notes": ["The remaining notes are on the crystal's structure and ground state.", "The gap in r²SCAN+rVV10 is typically 20 to 30% too narrow, by our tests."], "values": {"gap_slope_with_pressure_meV_per_GPa": 116, "gap_slope_with_log_volume_eV": -2.6, "least_direct_gap_slope_with_log_volume_eV": -2.62, "hydrostatic_bulk_modulus_GPa": 22.5}, "structure": {"cell": {"a": 10.971}, "sites": [["K", "4a", 0.0646, 0.0646, 0.0646], ["K", "4a", 0.3867, 0.3867, 0.3867], ["K", "4a", 0.5977, 0.5977, 0.5977], ["K", "12b", 0.0332, 0.2859, 0.3817], ["Nb", "4a", 0.8221, 0.8221, 0.8221], ["As", "12b", 0.053, 0.2708, 0.8622], ["O", "4a", 0.9182, 0.9182, 0.9182]], "relaxed_in": "r²SCAN+rVV10", "starting_structure": "a measured one from the Crystallography Open Database"}, "ground_state": {"method": "r²SCAN+rVV10", "program": "dft", "energy_above_hull_meV_per_atom": 0, "band_gap_eV": 1.47, "magnetic_order": "none"}, "notes_on_the_results": {"notes": ["With 2% less and more volume (steps of 0.02 in ln V), and the shape and atoms relaxed, the pressure changes by +0.47 and −0.43 GPa, which is a bulk modulus of 22.5 GPa.", "The r²SCAN+rVV10 gap changes by +52 meV when squeezed and by −52 meV when stretched, so dE/d ln V is −2.60 eV and dE/dP is 115.5 meV per GPa.", "The least direct gap changes by +53 meV when squeezed and by −52 meV when stretched, so its dE/d ln V is −2.62 eV and its dE/dP is 116.8 meV per GPa."]}, "run_times": {"this_property": ["r²SCAN+rVV10 relaxation in a fixed cell, 3 runs (44 atoms, 32 k-points, 5 steps): 50 to 56 s each on 16 vCPUs (AMD EPYC), summing to 2.7 min.", "r²SCAN+rVV10 single point with band energies, 3 runs (44 atoms, bands at 26 k-points): from 44 s (2×2×2 k-mesh) to 51 s (3×3×3 k-mesh) on 16 vCPUs (AMD EPYC), summing to 2.4 min.", "Together these used 82 vCPU-minutes."]}}